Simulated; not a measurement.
{"formula": "Ca4In3Ge", "space_group": "Pmm2", "property": "optical response and colour of a metal", "method": {"name": "r²SCAN", "program": "dft", "known_error": "In our tests on 21 metals, its reflectance near 633 nm missed the measured one by 4 percentage points in the median, but by 19 to 28 in copper, TiN and AuAl₂, and in an earlier test by 38 in VN."}, "notes": ["The spectrum is that of independent particles, without local fields or spin–orbit coupling. The free electrons' damping isn't calculated, but taken as 0.1 eV. The transitions between bands are smeared by 0.1 eV, and their lifetimes, which would smooth peaks and dips, are left out.", "A reflectance is a flat surface's at normal incidence, and the colour is that of its mirror reflection in daylight. They and ε are means over polarisations. The film is free-standing and has that mean ε, and the sunlight is AM1.5G. The sphere is far smaller than the wavelength, and a value for a range is a mean over photon energy.", "The lowest plasmon is taken as the first energy at which ε₁ rises through zero with an ε₂ under 2, or under 5 if that zero is sharp. The strongest peak of energy loss can lie far higher. Over 8 eV ε₁ often grazes zero, so the plasmon can be many eV wide, and another zero could have counted. Its energy hasn't been tested against measurement."], "structure": {"cell": {"a": 4.526, "b": 4.446, "c": 11.651}, "sites": [["Ca", "1a", 0, 0, 0], ["Ca", "1b", 0, 0.5, 0.4918], ["Ca", "1c", 0.5, 0, 0.2683], ["Ca", "1d", 0.5, 0.5, 0.7922], ["In", "1a", 0, 0, 0.7169], ["In", "1b", 0, 0.5, 0.2069], ["In", "1c", 0.5, 0, 0.5592], ["Ge", "1d", 0.5, 0.5, 0.0618]], "relaxed_in": "r²SCAN", "starting_structure": "a guess, made by putting other elements into a known structure and scaling its cell"}, "values": {"unscreened_plasma_energy_of_free_electrons_eV": 3.37, "least_unscreened_plasma_energy_over_polarisations_eV": 1.42, "polarisation_of_plasmon_and_onset": "along b", "lowest_plasmon_eV": 11.46, "interband_onset_eV": null, "reflectance_percent": {"450 nm": 45, "550 nm": 52, "633 nm": 51, "650 nm": 53}, "permittivity_at_633_nm": {"ε1": 1.3, "ε2": 19}, "interband_ε2": {"0.5 eV": 9.6, "0.75 eV": 8.8, "1 eV": 10, "1.25 eV": 11, "1.5 eV": 21, "2 eV": 19, "3 eV": 9.7, "5 eV": 5.9}, "colour_CIELAB": {"L*": 77, "a*": 0, "b*": 6, "C*": 6}, "sunlight_absorbed_by_an_opaque_piece_percent": 47, "daylight_through_a_10_nm_film_percent": 28, "width_of_hyperbolic_range_eV": 0.73, "absorption_of_a_small_sphere_in_water_um2_per_um3": {"400 to 700 nm": 22, "700 to 1350 nm": 6.2}, "mean_interband_ε2_from_800_to_2500_nm": 12}, "ground_state": {"method": "r²SCAN", "program": "dft", "energy_above_hull_meV_per_atom": 48, "magnetic_order": "none"}, "notes_on_the_results": {"notes": ["The free electrons' plasma energy is 3.37 eV (2.6 along a, 5.1 along b and 1.4 along c). The plasmon is given for light polarised along b, where the crystal conducts best. That polarisation's ε₁ first rises through zero at 2.05 eV, but with an ε₂ of 7.0 that is too damped to count as a plasmon. The lowest zero that is sharp, or has little loss, is the plasmon at 11.46 eV.", "Up to 8 eV, the mean ε₂ of the transitions between bands has a local peak of 24 at 1.6 eV. For light polarised along b, the ε₂ of the transitions between bands is already over 1 at 0.3 eV, the lowest energy that is looked at, so no onset is given. A clear window, in which it stays under 1 just above the plasmon, is looked for only where the plasmon lies under 5 eV.", "At 633 nm, by axis, ε is −5.0 + 24i along a, −1.2 + 6.0i along b and 10 + 28i along c. Depending on the polarisation, it reflects 60% along a, 39% along b and 55% along c, a contrast of 22 points by the unrounded values.", "The absorption of a small sphere of it in water has no strong, clear peak between 0.5 and 5 eV, but rises to 78 μm² per μm³ by 5 eV. The sphere's plasmon needs ε₁ near −3.5 and a small ε₂.", "From 0.57 eV to 1.30 eV the crystal is hyperbolic: ε₁ is negative for one polarisation and positive for another, and in both larger in size than ε₂. The loss matters least at 1.12 eV, where ε is 18 + 13i along a, −16 + 7.4i along b and 20 + 8.5i along c. Its lower end is set by the positive ε₁, and just beyond it ε is 9.5 + 9.8i along c. Its upper end is set by the negative ε₁, and just beyond it ε is −6.6 + 6.9i along b."]}, "run_times": {"this_property": ["r²SCAN single point with independent-particle optics (8 atoms, 240 k-points, 60-point k-mesh for the optics, 132 bands, k·p interpolation between the k-points): 1.7 min on 4 vCPUs (AMD EPYC)."]}}